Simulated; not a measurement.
{"title": "an adsorbed Mo atom taking F from the terrace, and leaving as MoF, on Mo(110) with 1 F on the cell's terrace", "sort": "a metal adatom's uptake of a ligand, and its desorption", "process": "chemical etching, by neutral molecules or atoms in a vacuum, with no ions, light or solvent", "equation": "*Mo + *F → MoF(g)", "notation": "A star marks an atom or group that is bound to the metal, and (g) one molecule in the gas. The adatom is written with every ligand that touches it, whether or not that also touches the terrace.", "surface": "Mo(110), with one Mo adatom as *Mo, and 1 further F on the terrace in each cell (0.9 per nm²). A learned potential relaxed 240 arrangements, and DFT 3 of the lowest that have just those ligands on the adatom, a further F near it and a whole terrace. The lowest that kept those ligands and the terrace in DFT is used, and another form may be lower.", "series": [{"series": "A metal's adatom takes a ligand from the terrace and desorbs (the element that it takes: F; the atoms of that element that it already has: 0; its other ligands, which are O atoms: 0; the atoms of that element on the cell's terrace: 1)", "what_changes": "the metal and its face", "here": "Mo on Mo(110)"}, {"series": "A metal's adatom takes a ligand from the terrace and desorbs (the metal and its face: Mo on Mo(110); the atoms of that element that it already has: 0; its other ligands, which are O atoms: 0; the atoms of that element on the cell's terrace: 1)", "what_changes": "the element that it takes", "here": "F"}, {"series": "A metal's adatom takes a ligand from the terrace and desorbs (the metal and its face: Mo on Mo(110); the element that it takes: F; its other ligands, which are O atoms: 0; the atoms of that element on the cell's terrace: 1)", "what_changes": "the atoms of that element that it already has", "here": 0}, {"series": "A metal's adatom takes a ligand from the terrace and desorbs (the metal and its face: Mo on Mo(110); the element that it takes: F; the atoms of that element that it already has: 0; the atoms of that element on the cell's terrace: 1)", "what_changes": "its other ligands, which are O atoms", "here": 0}], "method": {"slab": "The slab was cut from the bulk crystal, with 4 atomic layers. The lowest 2 are held at the bulk's places. For this record DFT relaxed all but the 32 held atoms of the slab's 66 (Mo₆₅F), in a periodic cell of 10.89 by 10.89 Å at 109° (1.12 nm²) that is 22.5 Å high.", "dft": "Plane-wave PAW DFT, with a cutoff of 570 eV (around which the plane waves fade out), a 3×3 mesh of k-points centred on Γ, Gaussian smearing of 0.2 eV and a dipole correction. Each gas is one molecule in a box, at the same cutoff. Structures were converged on r²SCAN+rVV10's own forces, to 0.03 eV/Å unless a doubt says otherwise, by our optimiser, in which a learned potential only chooses the next point. Each energy is then a single point with a search for lower electronic states, magnetic ones included. The values in rev-vdW-DF2 and RPBE are such single points on r²SCAN+rVV10's structures, and not those methods' own minima or saddles. RPBE has no dispersion term, so can put a state that dispersion binds, as it does a large adsorbed molecule, far too high.", "search": "Paths were searched with the potential PET-MAD (PET-MAD-S 1.6, learned from r²SCAN without spin), with D3(BJ) added. From 2 choices of reacting atoms it relaxed 95 poses with the bonds half made, tried to climb from 1 of them to saddles, and drove the bonds from 10 other starts, and found 11 paths, repeats included. The choices were of these sorts: with F pulled along the terrace; with F pulled off the terrace. 5 of the lowest paths were then tried in DFT. Each saddle has a negative curvature in DFT, and was followed down on both sides. A lower path, or another reaction altogether, may exist. Beside those counts, a second search from 21 new starts, with another learned potential, offered DFT two further paths. DFT's choice at that stage came from it. The path from those searches leaves out a move of over 1 Å on the terrace. So a learned potential tried 201 hops, turns and uptakes, in search of a whole route, with any minima that the terrace's symmetry or an exchange of like atoms relates taken as one. DFT sized 2 routes, by a few steps of relaxation at new minima, and across the proposed modes of new saddles. The record gives the best that DFT then followed, with each saddle converged and followed down on both sides. Not every saddle's vibrations were calculated, and at those without, only a few directions were tested for a second negative curvature.", "zero_point_terms": "They are harmonic, from the vibrations of 9 atoms at and around the reacting bonds, with all the others held.", "warnings": "The optimiser's points go through the program's interface for dynamics, which can warn of a trajectory's energy whenever the search jumps to an unrelated structure. A real change of electronic state at a given structure shows against its single point, and is then listed as a doubt."}, "known_errors": ["This sort of step hasn't been checked against measurements. In a related check of 14 measured bonds of H, O, Cl and I atoms to metals, r²SCAN+rVV10 overbound by a mean 12% (28% in the four with a halogen), where RPBE erred by 5%.", "In 25 such steps whose site and path were searched again, from other seeds and harder, the barrier moved by a mean 0.09 eV (16%). It fell by 0.1 to 0.2 eV in four, and rose by 0.1 to 0.5 eV in six. ", "Energies are electronic ones, extrapolated to no smearing, with no zero-point, thermal or entropy terms and no spin–orbit coupling. They hold for this slab and coverage, and the slab's size wasn't varied for this case.", "The adatom stands for one that a step edge, an ion or earlier etching has supplied, and the cost of making it isn't included. Real metals often etch through a thicker reacted layer, or as dimers and trimers, which weren't calculated."], "doubts": ["The leaving molecule has an open shell, for which semilocal DFT without spin–orbit coupling is less sure. That bears only on the energies to the gas."], "reacting_bonds": {"mechanism_searched": "The adatom binds one more F, which may also stay bound to the terrace. The path ends at the adsorbed MoF, if that has a minimum, and the desorption is then given only as an energy.", "bonds_to_form": ["Mo65–F66"], "bonds_free_to_break_or_stay": ["Mo53–F66", "Mo56–F66", "Mo57–F66"]}, "outcome": "4 saddles were found on the path. The step's largest rise is from the surface before the step to the products apart. At the path's end the new ligand is on 1 terrace atom.", "values": [{"quantity": "barrier", "definition": "The energy of saddle 4 less that of the surface before the step. It's the path's largest rise from a minimum to a later saddle.", "eV": {"r²SCAN+rVV10": 0.51, "rev-vdW-DF2": 0.41, "RPBE": 0.31}, "agreement": "The slab's 2 methods with dispersion span 0.10 eV, or 20% of r²SCAN+rVV10's value.", "zero_point_term_to_add_eV": {"r²SCAN+rVV10": -0.01}}, {"quantity": "reverse barrier", "definition": "The energy of saddle 4 less that of the path's end. It's the largest such rise on the way back from the path's end, from a minimum that has the new bond, and before any clearly lower one that lacks it.", "eV": {"r²SCAN+rVV10": 0.31, "rev-vdW-DF2": 0.29, "RPBE": 0.25}, "agreement": "The slab's 2 methods with dispersion span 0.02 eV, or 6% of r²SCAN+rVV10's value.", "zero_point_term_to_add_eV": {"r²SCAN+rVV10": -0.02}}, {"quantity": "largest rise", "definition": "Each method's own largest rise from one state to a later one, between the reactants and the products, among the states that it calculated. In r²SCAN+rVV10 it's from the surface before the step to the products apart.", "eV": {"r²SCAN+rVV10": 5.04, "rev-vdW-DF2": 5.55, "RPBE": 4.36}, "agreement": "The slab's 2 methods with dispersion span 0.51 eV, or 10% of r²SCAN+rVV10's value.", "zero_point_term_to_add_eV": {"r²SCAN+rVV10": -0.04}}, {"quantity": "reaction energy", "definition": "The energy of the products apart less that of the surface before the step. It's negative where the step releases energy. The surface after was relaxed from an earlier path's end, and may not be in its lowest form.", "eV": {"r²SCAN+rVV10": 5.04, "rev-vdW-DF2": 5.55, "RPBE": 4.35}, "agreement": "The slab's 2 methods with dispersion agree on the sign, and span 0.51 eV, or 10% of r²SCAN+rVV10's value. RPBE, without dispersion, has the same sign as r²SCAN+rVV10.", "zero_point_term_to_add_eV": {"r²SCAN+rVV10": -0.04}}, {"quantity": "reaction energy before anything leaves", "definition": "The energy of the path's end less that of the surface before the step. The path's end may not be the adsorbed product's lowest form.", "eV": {"r²SCAN+rVV10": 0.19, "rev-vdW-DF2": 0.13, "RPBE": 0.06}, "agreement": "The slab's 2 methods with dispersion agree on the sign, and span 0.06 eV, or 32% of r²SCAN+rVV10's value. RPBE, without dispersion, has the same sign as r²SCAN+rVV10.", "zero_point_term_to_add_eV": {"r²SCAN+rVV10": 0.01}}, {"quantity": "desorption energy of what leaves", "definition": "The energy of the products apart less that of the path's end. It includes the surface's relaxation afterwards, and no barrier to it was searched for. The path's end may not be the adsorbed product's lowest form.", "eV": {"r²SCAN+rVV10": 4.85, "rev-vdW-DF2": 5.42, "RPBE": 4.29}, "agreement": "The slab's 2 methods with dispersion agree on the sign, and span 0.57 eV, or 12% of r²SCAN+rVV10's value. RPBE, without dispersion, has the same sign as r²SCAN+rVV10.", "zero_point_term_to_add_eV": {"r²SCAN+rVV10": -0.05}}, {"quantity": "reaction energy to the lowest adsorbed product found", "definition": "The energy of the lowest adsorbed product of a separate search, to which no path is given, less that of the surface before the step. In it the adatom is on 4 terrace atoms, and has F at 1.88 Å (clear of the terrace).", "eV": {"r²SCAN+rVV10": -0.12, "rev-vdW-DF2": -0.17, "RPBE": -0.42}, "agreement": "The slab's 2 methods with dispersion agree on the sign, and span 0.05 eV, or 42% of r²SCAN+rVV10's value. RPBE, without dispersion, has the same sign as r²SCAN+rVV10."}, {"quantity": "desorption energy from the lowest adsorbed product found", "definition": "The energy of the products apart less that of this adsorbed product. No barrier to it was searched for.", "eV": {"r²SCAN+rVV10": 5.16, "rev-vdW-DF2": 5.72, "RPBE": 4.77}, "agreement": "The slab's 2 methods with dispersion agree on the sign, and span 0.56 eV, or 11% of r²SCAN+rVV10's value. RPBE, without dispersion, has the same sign as r²SCAN+rVV10."}], "rate_constants": {"about": "log₁₀ of rates in s⁻¹ over one saddle at one site, by harmonic transition-state theory. Each takes its method's energies, and r²SCAN+rVV10's quantum vibrations of the atoms that the zero-point terms cover, with those under 50 cm⁻¹ raised to that. The spread is that of the methods with dispersion. It isn't the whole error, since tunnelling, other paths, anharmonic motion and the other atoms' entropy are left out. None is given where a barrier is too low for the theory, or from a molecule that the method binds by under 3kT. They haven't been checked against measurements, and aren't rates of growth or etching.", "tables": [{"of": "From the surface before the step over saddle 4. The products lie above this saddle, so the whole step can be far slower.", "rates": [{"celsius": 25, "log10_per_second": {"r²SCAN+rVV10": 4.5, "rev-vdW-DF2": 6.0, "RPBE": 7.8}, "spread_in_decades": 1.5}, {"celsius": 250, "log10_per_second": {"r²SCAN+rVV10": 8.2, "rev-vdW-DF2": 9.1, "RPBE": 10.1}, "spread_in_decades": 0.9}, {"celsius": 600, "log10_per_second": {"r²SCAN+rVV10": 10.1, "rev-vdW-DF2": 10.7, "RPBE": 11.3}, "spread_in_decades": 0.6}]}, {"of": "Backwards from the path's end over saddle 4.", "rates": [{"celsius": 25, "log10_per_second": {"r²SCAN+rVV10": 8.0, "rev-vdW-DF2": 8.5, "RPBE": 9.1}, "spread_in_decades": 0.5}, {"celsius": 250, "log10_per_second": {"r²SCAN+rVV10": 10.3, "rev-vdW-DF2": 10.5, "RPBE": 10.9}, "spread_in_decades": 0.2}, {"celsius": 600, "log10_per_second": {"r²SCAN+rVV10": 11.5, "rev-vdW-DF2": 11.6, "RPBE": 11.9}, "spread_in_decades": 0.1}]}]}, "notes": ["Where two minima follow each other on the path, the saddle between them wasn't located. They can differ in conformation or in bonding."], "states": {"about": "All of these are r²SCAN+rVV10's, unless a key names another method. An atom's number is its place in the cell, and a bonded neighbour is any atom within about 1.3 times the sum of the covalent radii, which at a saddle can be a mere contact. Energies count from the surface before the step, with any arriving gas far away. An imaginary wavenumber is from DFT's curvature along a direction that the optimiser's model gave, so its size is a lower limit. Atoms' moments are Hirshfeld's. Where a molecule has no bound empty level, its LUMO is a state of its box. A d band's centre is taken from 10 eV below the Fermi level to 5 eV above. The dipole is the whole cell's, and is positive where its positive end is on top.", "in_order": [{"state": "the surface before the step", "is": "a minimum", "energy_eV": 0.0, "lengths_Å": {"Mo65–F66": 4.84, "Mo53–F66": 3.77, "Mo56–F66": 2.27, "Mo57–F66": 4.97}, "bonded_neighbours_Å": {"Mo53": "11 Mo at 2.70 to 3.20", "Mo56": "F66 2.27, 10 Mo at 2.65 to 3.18", "Mo57": "10 Mo at 2.66 to 3.17", "Mo65": "Mo49 2.39, Mo54 2.39, Mo53 2.78, Mo50 2.82", "F66": "Mo52 2.14, Mo56 2.27, Mo51 2.30"}, "bader_charges_e": {"Mo53": 0.06, "Mo56": 0.12, "Mo57": -0.06, "Mo65": -0.13, "F66": -0.75}, "work_function_eV": 4.32, "d_band_centres_from_the_fermi_level_eV": {"Mo53": -0.34, "Mo56": -0.42, "Mo57": -0.35, "Mo65": 0.0}, "dipole_e_Å": 0.32}, {"state": "the path's start", "is": "a minimum", "energy_eV": 0.0, "lengths_Å": {"Mo65–F66": 4.84, "Mo53–F66": 3.77, "Mo56–F66": 2.27, "Mo57–F66": 4.97}}, {"state": "saddle 1", "is": "a saddle", "energy_eV": 0.05, "lengths_Å": {"Mo65–F66": 4.35, "Mo53–F66": 3.34, "Mo56–F66": 2.14, "Mo57–F66": 4.58}, "angles_deg": {"Mo53–F66–Mo65": 41, "Mo56–F66–Mo65": 98, "Mo57–F66–Mo65": 69}, "imaginary_wavenumber_per_cm": 26, "bonded_neighbours_Å": {"Mo53": "11 Mo at 2.67 to 3.20", "Mo56": "F66 2.14, 10 Mo at 2.66 to 3.18", "Mo57": "10 Mo at 2.65 to 3.15", "Mo65": "Mo54 2.39, Mo49 2.40, Mo50 2.74, Mo53 2.84", "F66": "Mo52 2.12, Mo56 2.14"}, "bader_charges_e": {"Mo53": 0.07, "Mo56": 0.22, "Mo57": -0.07, "Mo65": -0.11, "F66": -0.74}, "work_function_eV": 4.37, "dipole_e_Å": 0.29, "other_bonds_since_the_reactants": "Mo51–F66 parted"}, {"state": "intermediate 1", "is": "a minimum", "energy_eV": 0.05, "lengths_Å": {"Mo65–F66": 4.26, "Mo53–F66": 3.25, "Mo56–F66": 2.13, "Mo57–F66": 4.5}, "other_bonds_since_the_reactants": "Mo51–F66 parted"}, {"state": "saddle 2", "is": "a saddle", "energy_eV": 0.07, "lengths_Å": {"Mo65–F66": 3.9, "Mo53–F66": 2.79, "Mo56–F66": 2.1, "Mo57–F66": 4.14}, "angles_deg": {"Mo53–F66–Mo65": 47, "Mo56–F66–Mo65": 117, "Mo57–F66–Mo65": 80}, "imaginary_wavenumber_per_cm": 73, "bonded_neighbours_Å": {"Mo53": "11 Mo at 2.66 to 3.19", "Mo56": "F66 2.10, 10 Mo at 2.63 to 3.17", "Mo57": "10 Mo at 2.65 to 3.16", "Mo65": "Mo54 2.39, Mo49 2.39, Mo50 2.69, Mo53 2.87", "F66": "Mo56 2.10, Mo52 2.17"}, "bader_charges_e": {"Mo53": 0.12, "Mo56": 0.23, "Mo57": -0.07, "Mo65": -0.1, "F66": -0.74}, "work_function_eV": 4.36, "dipole_e_Å": 0.29, "other_bonds_since_the_reactants": "Mo51–F66 parted"}, {"state": "intermediate 2", "is": "a minimum", "energy_eV": 0.04, "lengths_Å": {"Mo65–F66": 3.61, "Mo53–F66": 2.31, "Mo56–F66": 2.11, "Mo57–F66": 3.8}, "other_bonds_since_the_reactants": "Mo51–F66 parted"}, {"state": "intermediate 3", "is": "a minimum", "energy_eV": 0.1, "lengths_Å": {"Mo65–F66": 3.61, "Mo53–F66": 2.16, "Mo56–F66": 2.09, "Mo57–F66": 3.31}, "other_bonds_since_the_reactants": "Mo51–F66 and Mo52–F66 parted"}, {"state": "saddle 3", "is": "a saddle", "energy_eV": 0.12, "lengths_Å": {"Mo65–F66": 3.78, "Mo53–F66": 2.13, "Mo56–F66": 2.15, "Mo57–F66": 2.77}, "angles_deg": {"Mo53–F66–Mo65": 49, "Mo56–F66–Mo65": 120, "Mo57–F66–Mo65": 105}, "imaginary_wavenumber_per_cm": 83, "bonded_neighbours_Å": {"Mo53": "F66 2.13, 11 Mo at 2.65 to 3.21", "Mo56": "F66 2.15, 10 Mo at 2.67 to 3.18", "Mo57": "10 Mo at 2.62 to 3.14", "Mo65": "Mo49 2.40, Mo54 2.40, Mo50 2.66, Mo53 2.87", "F66": "Mo53 2.13, Mo56 2.15"}, "bader_charges_e": {"Mo53": 0.34, "Mo56": 0.2, "Mo57": 0.0, "Mo65": -0.08, "F66": -0.74}, "work_function_eV": 4.35, "dipole_e_Å": 0.3, "other_bonds_since_the_reactants": "Mo51–F66 and Mo52–F66 parted"}, {"state": "intermediate 4", "is": "a minimum", "energy_eV": 0.07, "lengths_Å": {"Mo65–F66": 3.94, "Mo53–F66": 2.15, "Mo56–F66": 2.28, "Mo57–F66": 2.28}, "other_bonds_since_the_reactants": "Mo51–F66 and Mo52–F66 parted"}, {"state": "saddle 4", "is": "a saddle", "energy_eV": 0.51, "lengths_Å": {"Mo65–F66": 2.79, "Mo53–F66": 2.01, "Mo56–F66": 3.09, "Mo57–F66": 3.0}, "angles_deg": {"Mo53–F66–Mo65": 64, "Mo56–F66–Mo65": 115, "Mo57–F66–Mo65": 118}, "imaginary_wavenumber_per_cm": 141, "bonded_neighbours_Å": {"Mo53": "F66 2.01, 11 Mo at 2.62 to 3.22", "Mo56": "10 Mo at 2.64 to 3.16", "Mo57": "10 Mo at 2.65 to 3.17", "Mo65": "Mo54 2.39, Mo49 2.39, Mo53 2.62, Mo50 2.89", "F66": "Mo53 2.01"}, "bader_charges_e": {"Mo53": 0.47, "Mo56": -0.02, "Mo57": -0.01, "Mo65": 0.04, "F66": -0.74}, "work_function_eV": 4.48, "dipole_e_Å": 0.22, "other_bonds_since_the_reactants": "Mo51–F66 and Mo52–F66 parted"}, {"state": "the path's end", "is": "a minimum", "energy_eV": 0.19, "lengths_Å": {"Mo65–F66": 2.06, "Mo53–F66": 2.19, "Mo56–F66": 3.6, "Mo57–F66": 3.6}, "bonded_neighbours_Å": {"Mo53": "F66 2.19, 11 Mo at 2.54 to 3.25", "Mo56": "10 Mo at 2.63 to 3.18", "Mo57": "10 Mo at 2.63 to 3.18", "Mo65": "F66 2.06, Mo49 2.40, Mo54 2.40, Mo53 2.54, Mo50 3.11", "F66": "Mo65 2.06, Mo53 2.19"}, "bader_charges_e": {"Mo53": 0.35, "Mo56": -0.06, "Mo57": -0.06, "Mo65": 0.3, "F66": -0.73}, "work_function_eV": 4.57, "dipole_e_Å": 0.16, "other_bonds_since_the_reactants": "Mo51–F66 and Mo52–F66 parted"}, {"state": "the surface after the step", "is": "a minimum", "bonded_neighbours_Å": {"Mo53": "10 Mo at 2.65 to 3.15", "Mo56": "10 Mo at 2.65 to 3.15", "Mo57": "10 Mo at 2.65 to 3.15"}, "bader_charges_e": {"Mo53": -0.07, "Mo56": -0.07, "Mo57": -0.07}, "work_function_eV": 4.74, "dipole_e_Å": 0.08}, {"state": "the leaving gas", "is": "a molecule of MoF", "lengths_Å": {"Mo65–F66": 1.89}, "bonded_neighbours_Å": {"Mo65": "F66 1.89", "F66": "Mo65 1.89"}, "bader_charges_e": {"Mo65": 0.68, "F66": -0.68}, "moments_muB": {"molecule": 5.0, "Mo65": 4.88, "F66": 0.12}, "homo_lumo_gap_eV": {"r²SCAN+rVV10": 2.26}}]}, "structures": {"about": "Positions in Å of the reacting groups and the atoms that hold them, with the vacuum along +z. The minima and saddles are r²SCAN+rVV10's. The slab is periodic in its plane, so two bonded atoms may be printed a cell apart.", "the path's start": "Mo49 3.63 5.13 12.60; Mo50 2.74 7.71 12.68; Mo51 1.85 10.22 12.64; Mo52 4.48 2.58 12.61; Mo53 6.36 5.16 12.66; Mo54 5.46 7.71 12.60; Mo56 7.30 2.56 12.64; Mo57 9.06 5.14 12.60; Mo65 4.57 6.40 14.39; F66 5.77 1.72 14.09", "saddle 1": "Mo49 3.63 5.12 12.60; Mo50 2.75 7.68 12.69; Mo51 1.83 10.20 12.58; Mo52 4.50 2.59 12.65; Mo53 6.36 5.20 12.64; Mo54 5.45 7.73 12.59; Mo56 7.28 2.54 12.67; Mo57 9.06 5.13 12.60; Mo65 4.51 6.45 14.39; F66 5.86 2.31 14.25", "saddle 2": "Mo49 3.61 5.15 12.60; Mo50 2.73 7.70 12.69; Mo51 1.81 10.23 12.57; Mo52 4.52 2.59 12.66; Mo53 6.34 5.21 12.68; Mo54 5.45 7.71 12.60; Mo56 7.31 2.52 12.65; Mo57 9.07 5.14 12.59; Mo65 4.44 6.50 14.39; F66 5.98 2.92 14.23", "saddle 3": "Mo49 3.64 5.12 12.60; Mo50 2.74 7.70 12.69; Mo51 1.82 10.26 12.60; Mo52 4.54 2.53 12.57; Mo53 6.28 5.16 12.72; Mo54 5.46 7.70 12.61; Mo56 7.30 2.58 12.66; Mo57 9.11 5.14 12.58; Mo65 4.39 6.52 14.40; F66 7.21 4.02 14.26", "saddle 4": "Mo49 3.63 5.13 12.60; Mo50 2.74 7.69 12.69; Mo51 1.81 10.24 12.60; Mo52 4.55 2.54 12.58; Mo53 6.34 5.15 12.79; Mo54 5.45 7.71 12.60; Mo56 7.28 2.54 12.59; Mo57 9.10 5.12 12.60; Mo65 4.65 6.35 14.39; F66 6.96 4.80 14.66", "the path's end": "Mo49 3.62 5.14 12.61; Mo50 2.69 7.72 12.65; Mo51 1.81 10.25 12.60; Mo52 4.55 2.54 12.58; Mo53 6.40 5.10 12.78; Mo54 5.43 7.71 12.61; Mo56 7.28 2.53 12.58; Mo57 9.12 5.13 12.58; Mo65 4.80 6.23 14.40; F66 6.42 5.09 14.97"}, "run_times": ["search for an adatom's site with the learned potential PET-MAD and D3(BJ), 2 runs (66 atoms): 289 to 346 s each on 16 vCPUs (AMD EPYC).", "r²SCAN+rVV10 relaxation, with the learned potential PET-MAD choosing the steps, 10 runs (64 to 66 atoms): 167 to 328 s each on 16 vCPUs (AMD EPYC, Intel Xeon, Intel Xeon 6975P-C).", "r²SCAN+rVV10 single point, with a search for lower electronic states, 21 runs (64 to 66 atoms): 638 to 1,353 s each on 16 vCPUs (AMD EPYC, AMD EPYC 9755, Intel Xeon, Intel Xeon 6975P-C).", "r²SCAN+rVV10 relaxations of a molecule in the DFT code, from several shapes and spins (2 atoms): 1,401 s on 8 vCPUs (AMD EPYC).", "search for the step's paths with the learned potential PET-MAD and D3(BJ) (66 atoms): 1,008 s on 16 vCPUs (AMD EPYC).", "starts for a second search with the learned potential PET-MAD and D3(BJ) (66 atoms): 234 s on 8 vCPUs (AMD EPYC).", "searches for saddles and their ends with a learned potential, and not DFT, 6 runs (66 atoms): 8 to 64 s each on one shared H100.", "single points on a second search's paths with the learned potential PET-MAD and D3(BJ) (66 atoms): 59 s on 4 vCPUs (AMD EPYC).", "r²SCAN+rVV10 search for saddles and their ends in the DFT code, with the learned potential PET-MAD choosing the steps, 2 runs (66 atoms): 3,914 to 6,091 s each on 16 vCPUs (Intel Xeon, Intel Xeon 6975P-C).", "r²SCAN+rVV10 relaxation of a molecule in the DFT code, with the learned potential PET-MAD choosing the steps, 2 runs (2 atoms): 72 to 86 s each on 8 vCPUs (AMD EPYC).", "r²SCAN+rVV10 single point of a molecule in the DFT code, with a search for lower electronic states, 2 runs (2 atoms): 52 to 71 s each on 8 vCPUs (AMD EPYC).", "rev-vdW-DF2 single point of a molecule in the DFT code, with a search for lower electronic states (2 atoms): 40 s on 8 vCPUs (AMD EPYC).", "RPBE single point of a molecule in the DFT code, with a search for lower electronic states (2 atoms): 25 s on 8 vCPUs (AMD EPYC).", "rev-vdW-DF2 single point, with a search for lower electronic states, 2 runs (66 atoms): 457 to 505 s each on 16 vCPUs (AMD EPYC).", "RPBE single point, with a search for lower electronic states, 2 runs (66 atoms): 399 to 491 s each on 16 vCPUs (AMD EPYC).", "rev-vdW-DF2 single points on 3 structures in the DFT code, with a search for lower electronic states (66 atoms): 1,137 s on 16 vCPUs (AMD EPYC).", "RPBE single points on 3 structures in the DFT code, with a search for lower electronic states (66 atoms): 1,077 s on 16 vCPUs (AMD EPYC).", "r²SCAN+rVV10 force constants by finite differences in the DFT code, 6 runs (64 to 66 atoms): 1,056 to 2,787 s each on 16 vCPUs (AMD EPYC, AMD EPYC 9755, Intel Xeon 6975P-C).", "r²SCAN+rVV10 force constants by finite differences in the DFT code (2 atoms): 127 s on 8 vCPUs (AMD EPYC).", "relaxations with a learned potential, and not DFT (66 atoms): 1 s on one shared H100.", "r²SCAN+rVV10 rough relaxation of a proposed saddle across its mode in the DFT code, with the learned potential PET-MAD choosing the steps, 4 runs (66 atoms): 83 to 206 s each on 16 vCPUs (AMD EPYC, AMD EPYC 9755).", "r²SCAN+rVV10 rough relaxation of a proposed minimum in the DFT code, with the learned potential PET-MAD choosing the steps, 2 runs (66 atoms): 147 to 270 s each on 16 vCPUs (AMD EPYC 9755).", "rev-vdW-DF2 single points on 5 structures in the DFT code, with a search for lower electronic states (66 atoms): 2,821 s on 16 vCPUs (AMD EPYC 9755).", "RPBE single points on 5 structures in the DFT code, with a search for lower electronic states (66 atoms): 2,427 s on 16 vCPUs (Intel Xeon 6975P-C)."]}